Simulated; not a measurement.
{"formula": "KLiSO4", "space_group": "P31c", "property": "effective masses", "method": {"name": "r²SCAN without spin–orbit coupling or phonons, as the bare bands' conductivity masses, averaged over each edge's carriers at 300 K", "program": "The DFT code and BoltzTraP2 26.3.1", "known_error": "We have no test on bands as narrow as its holes', whose masses depend strongly on the functional, and whose real carriers often hop as small polarons, while in our tests the electrons' masses of 12 semiconductors were 8% off HSE06's."}, "notes": ["A carrier's mass is the harmonic mean over directions.", "The distance to the next band is the least at one k-point, among the states within 0.1 eV of the edge.", "The remaining notes are on the crystal's structure and ground state.", "The gap in r²SCAN is typically 20 to 30% too narrow, by our tests."], "values": {"electron_mass_mₑ": 0.62, "electron_masses_by_direction_mₑ": {"in the ab plane": 0.6, "along c": 0.65}, "electron_density_of_states_mass_mₑ": 0.61, "effective_density_of_conduction_states_at_300_K_per_cm3": 1.2e+19, "conduction_bottom_at": "Γ", "distance_to_the_next_conduction_band_eV": 1.4, "hole_mass_mₑ": 4.8, "hole_masses_by_direction_mₑ": {"in the ab plane": 9.6, "along c": 2.4}, "hole_density_of_states_mass_mₑ": 8.3, "effective_density_of_valence_states_at_300_K_per_cm3": 6e+20, "valence_top_at": "Γ", "distance_to_the_next_valence_band_eV": 0.0}, "structure": {"cell": {"a": 5.11, "c": 8.706}, "sites": [["K", "2a", 0, 0, 0], ["Li", "2b", "1/3", "2/3", 0.1872], ["S", "2b", "1/3", "2/3", 0.7984], ["O", "2b", "1/3", "2/3", 0.9685], ["O", "6c", 0.0575, 0.3945, 0.7432]], "relaxed_in": "r²SCAN", "starting_structure": "a calculated one from the Materials Project"}, "ground_state": {"method": "r²SCAN", "program": "dft", "energy_above_hull_meV_per_atom": 0, "magnetic_order": "none"}, "notes_on_the_results": {"notes": ["Two bands meet at the valence top."]}, "run_times": {"this_property": ["r²SCAN single point with band energies (14 atoms, 48 k-points, bands at 40 k-points): 14 s on 4 vCPUs (AMD EPYC).", "r²SCAN single point with band energies, 4 runs (14 atoms, 48 k-points): from 13 s (bands at 113 k-points) to 25 s (bands at 320 k-points) on 16 vCPUs (AMD EPYC), summing to 75 s.", "BoltzTraP2, band interpolation and Boltzmann transport (14 atoms, 7 bands, 354 irreducible k-points): 8 s on 4 vCPUs (Intel Xeon).", "Together these used 21 vCPU-minutes."]}}